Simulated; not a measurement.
{"material": "amorphous Al₅₆Ca₂₃La₂₁ oxide", "family": "silicate glasses and oxynitrides", "design": {"base": "Al", "second": "La", "second_percent": 21, "third": "Ca", "third_percent": 23, "fourth": null, "fourth_percent": 0, "nitrogen": 0}, "nominal_atomic_percent": {"Al": 23.48, "Ca": 9.64, "La": 8.81, "O": 58.07}, "method": "One cell of this glass, which learned potentials quenched from the melt and DFT then relaxed. One cell's values scatter about the glass's. Springs kept the hot anions from pairing. So fast a quench leaves more disorder than a real glass has, and the composition may really crystallise or unmix. VASP then calculated the cells in r²SCAN+rVV10 at one k-point, without spin. A cell counts as relaxed if no force is over 0.15 eV/Å. A learned potential proposes how the ions follow a strain or a field, and directions in which it slides are pinned. That can leave one cell's modulus a fifth too high. The moduli are Voigt's averages, an upper bound. Neighbours are counted within 1.32 times the cation's usual distance to its three nearest anions, and their means are over the cations. The mean bond length averages each kind of bond's median. The formation energy is from the elements' crystals and molecules, whose runs had their own cutoff and k-meshes, with no correction. The electrons' responses are plain r²SCAN's. The spectrum is of independent electrons on a finer mesh, with the empty bands raised by HSE06's shift. Tauc's line is fitted where α is 30,000 to 200,000 per cm, and no gap is given where it ends well below the cells' lowest transitions. The index is at 633 nm, from ε∞ in a finite field, with that spectrum's dispersion.", "check_against_measurements": {"summary": "Against measurements on dense films and bulk glasses of oxides and oxynitrides, this method's mean error, and its root-mean-square error in a change, were: density 1% low and 5% (45 cases); Young's modulus 18% low and 21% (29 cases); index 1% high and 3% (34 cases); dielectric constant κ 3% low and 37% (76 cases); Tauc gap 13% low and 23% (31 cases, and 1 with no value). Over amorphous materials of all sorts, they were 1% high and 2% for 50 bond lengths, and 1% high and 13% for 53 coordination numbers. No formation energy or thermal conductivity was compared.", "properties": {"density": {"bar": "met", "least_change_taken_as_resolved": "12%"}, "Young's modulus": {"bar": "missed, with an error in a change of 21% (23% among films), against a bar of 11% and 64% for predicting no change", "least_change_taken_as_resolved": "26%"}, "refractive index": {"bar": "missed, with an error in a change of 4.1% among films, against a bar of 3.5% and 19% for predicting no change", "least_change_taken_as_resolved": "7%"}, "dielectric constant κ": {"bar": "missed, with an error in a change of 37% (45% among films), against a bar of 15% and 90% for predicting no change", "least_change_taken_as_resolved": "45%"}, "Tauc gap": {"bar": "missed, with an error in a change of 23%, against a bar of 9% and 39% for predicting no change", "least_change_taken_as_resolved": "26%"}, "mean bond length": {"bar": "missed, with an error in a change of 2.7% among films, against a bar of 2% and 22% for predicting no change", "least_change_taken_as_resolved": "4%"}, "mean coordination number": {"bar": "missed, with an error in a change of 13% (15% among films), against a bar of 10% and 69% for predicting no change", "least_change_taken_as_resolved": "17%"}}}, "atoms_in_the_cell": {"Al": 23, "Ca": 10, "La": 9, "O": 58}, "density_g_per_cm3": 3.869, "youngs_modulus_gpa": 88.463, "mean_coordination": 5.214, "mean_bond_length_angstrom": 2.162, "formation_energy_ev_per_atom": -3.344, "bulk_modulus_gpa": 79.813, "shear_modulus_gpa": 33.629, "failures": [], "structure_from_the_learned_potential": {"cubic_cell_side_angstrom": 11.121, "positions_angstrom": {"Al": [[8.898, 2.921, 1.072], [3.759, 0.607, 1.147], [5.67, 10.406, 6.89], [8.799, 6.524, 3.317], [6.541, 2.184, 5.035], [3.34, 5.094, 1.725], [3.651, 7.421, 4.742], [9.472, 3.424, 6.864], [10.814, 10.334, 7.608], [5.629, 8.114, 10.797], [2.851, 6.974, 10.643], [11.087, 8.645, 10.108], [7.189, 10.859, 4.218], [5.565, 6.623, 2.63], [8.954, 8.548, 5.573], [5.968, 10.504, 1.355], [8.943, 3.381, 3.871], [6.172, 7.926, 4.983], [10.185, 3.493, 9.612], [5.171, 3.61, 7.633], [8.578, 0.72, 7.18], [0.544, 3.558, 1.159], [1.857, 2.103, 3.203]], "Ca": [[4.814, 6.984, 8.04], [10.254, 0.775, 4.262], [2.148, 9.065, 1.361], [5.589, 2.839, 2.18], [8.488, 6.376, 8.224], [10.138, 6.162, 0.083], [0.558, 5.042, 4.099], [3.642, 4.505, 5.214], [6.945, 5.204, 5.698], [7.882, 9.246, 9.129]], "La": [[2.916, 3.462, 9.668], [7.122, 1.492, 9.815], [0.358, 0.686, 10.546], [1.318, 1.86, 6.595], [9.55, 9.303, 2.197], [0.881, 8.713, 5.169], [3.028, 10.358, 8.551], [6.191, 4.996, 10.444], [3.778, 10.973, 4.392]], "O": [[5.543, 3.214, 5.985], [10.925, 9.734, 0.389], [3.424, 1.735, 2.466], [2.537, 0.043, 0.074], [3.028, 6.745, 1.261], [8.288, 2.383, 7.752], [5.449, 0.972, 0.639], [3.908, 8.381, 10.368], [7.045, 6.728, 3.729], [8.915, 5.019, 6.591], [3.131, 8.957, 5.304], [4.61, 5.147, 3.024], [5.388, 2.82, 9.198], [1.714, 4.475, 2.056], [10.108, 8.87, 6.832], [0.702, 1.962, 1.849], [5.84, 1.062, 3.883], [1.138, 7.437, 10.613], [0.664, 3.516, 10.513], [9.068, 7.176, 1.731], [4.318, 0.381, 6.626], [10.066, 4.213, 1.223], [6.113, 5.075, 7.948], [7.522, 7.736, 6.185], [1.499, 0.765, 4.323], [9.602, 7.851, 9.699], [1.926, 3.303, 4.536], [6.563, 7.277, 9.537], [9.044, 2.101, 2.643], [3.511, 5.773, 9.578], [7.234, 3.259, 0.616], [9.463, 4.993, 3.614], [6.086, 9.761, 5.204], [4.968, 6.714, 5.735], [0.616, 9.345, 3.046], [10.021, 2.898, 5.209], [10.248, 0.561, 6.505], [0.691, 9.799, 9.043], [9.787, 7.557, 4.366], [5.869, 6.867, 0.946], [8.784, 9.975, 4.513], [10.838, 3.229, 7.98], [9.07, 4.829, 9.728], [7.217, 3.505, 4.1], [6.501, 9.639, 11.032], [7.047, 11.023, 7.806], [4.225, 4.061, 0.58], [4.869, 7.942, 3.557], [4.99, 9.182, 7.885], [4.293, 10.229, 1.98], [1.947, 1.381, 8.804], [7.271, 10.395, 2.487], [1.357, 10.493, 6.783], [7.761, 0.991, 5.481], [2.229, 6.424, 4.749], [3.408, 3.771, 7.413], [9.43, 10.977, 8.724], [9.423, 2.142, 10.636]]}}, "structure_relaxed_by_dft": {"cubic_cell_side_angstrom": 11.115, "positions_angstrom": {"Al": [[8.892, 2.922, 1.081], [3.768, 0.602, 1.143], [5.661, 10.403, 6.883], [8.796, 6.502, 3.324], [6.535, 2.177, 5.028], [3.341, 5.097, 1.722], [3.65, 7.41, 4.738], [9.464, 3.419, 6.858], [10.805, 10.334, 7.61], [5.636, 8.111, 10.788], [2.853, 6.99, 10.644], [11.067, 8.648, 10.11], [7.189, 10.852, 4.222], [5.564, 6.625, 2.626], [8.949, 8.539, 5.575], [5.977, 10.489, 1.357], [8.944, 3.369, 3.88], [6.169, 7.921, 4.98], [10.162, 3.492, 9.606], [5.164, 3.592, 7.625], [8.572, 0.718, 7.18], [0.544, 3.579, 1.155], [1.865, 2.102, 3.197]], "Ca": [[4.813, 6.984, 8.028], [10.268, 0.765, 4.263], [2.135, 9.069, 1.354], [5.584, 2.841, 2.169], [8.467, 6.364, 8.208], [10.112, 6.16, 0.07], [0.562, 5.04, 4.085], [3.639, 4.502, 5.215], [6.926, 5.195, 5.694], [7.874, 9.233, 9.114]], "La": [[2.907, 3.483, 9.648], [7.127, 1.487, 9.814], [0.367, 0.696, 10.543], [1.33, 1.87, 6.581], [9.529, 9.27, 2.212], [0.878, 8.692, 5.173], [3.017, 10.353, 8.534], [6.206, 4.988, 10.428], [3.77, 10.95, 4.379]], "O": [[5.542, 3.21, 5.979], [10.882, 9.741, 0.391], [3.43, 1.726, 2.462], [2.54, 0.04, 0.072], [3.04, 6.754, 1.266], [8.281, 2.385, 7.751], [5.461, 0.96, 0.635], [3.914, 8.393, 10.371], [7.045, 6.726, 3.726], [8.894, 5.008, 6.578], [3.132, 8.938, 5.328], [4.607, 5.149, 3.021], [5.375, 2.798, 9.187], [1.71, 4.498, 2.053], [10.107, 8.866, 6.83], [0.712, 1.982, 1.839], [5.838, 1.051, 3.876], [1.138, 7.454, 10.627], [0.655, 3.535, 10.5], [9.07, 7.151, 1.737], [4.309, 0.387, 6.61], [10.054, 4.216, 1.211], [6.097, 5.066, 7.941], [7.513, 7.731, 6.189], [1.513, 0.768, 4.319], [9.594, 7.841, 9.68], [1.936, 3.306, 4.525], [6.559, 7.276, 9.518], [9.049, 2.095, 2.644], [3.501, 5.793, 9.561], [7.229, 3.255, 0.618], [9.469, 4.977, 3.616], [6.085, 9.753, 5.209], [4.965, 6.704, 5.729], [0.631, 9.354, 3.064], [10.03, 2.888, 5.212], [10.242, 0.566, 6.505], [0.687, 9.795, 9.045], [9.778, 7.549, 4.364], [5.877, 6.864, 0.939], [8.784, 9.967, 4.522], [10.828, 3.236, 7.98], [9.026, 4.816, 9.726], [7.217, 3.498, 4.096], [6.52, 9.63, 11.027], [7.04, 11.014, 7.798], [4.216, 4.057, 0.572], [4.868, 7.941, 3.56], [4.98, 9.186, 7.888], [4.299, 10.213, 1.974], [1.949, 1.392, 8.804], [7.277, 10.38, 2.495], [1.353, 10.492, 6.779], [7.756, 0.988, 5.483], [2.219, 6.422, 4.751], [3.396, 3.756, 7.395], [9.421, 10.973, 8.72], [9.42, 2.14, 10.64]]}}, "run_times": ["melt and quench on the learned potential PET-MAD-S 1.6 (with VASP's single points, to correct its pressure), 6 runs (98 to 100 atoms): 5,790 to 6,919 s each on 4 vCPUs (AMD EPYC).", "r²SCAN+rVV10 relaxation in VASP, 6 runs (98 to 100 atoms): 351 to 1,013 s each on 16 vCPUs (AMD EPYC, Intel Xeon).", "r²SCAN response to a field in VASP, 4 runs (98 to 100 atoms): 1,878 to 2,423 s each on 16 vCPUs (AMD EPYC, Intel Xeon).", "r²SCAN+rVV10 force constants in VASP, 4 runs (98 to 100 atoms): 432 to 1,011 s each on 16 vCPUs (AMD EPYC).", "r²SCAN+rVV10 elastic constants in VASP, 6 runs (98 to 100 atoms): 1,017 to 1,258 s each on 16 vCPUs (AMD EPYC, Intel Xeon).", "HSE06 levels in VASP, 4 runs (98 to 100 atoms): 153 to 319 s each on 16 vCPUs (Intel Xeon).", "r²SCAN optical spectrum in VASP, 4 runs (98 to 100 atoms): 769 to 1,324 s each on 16 vCPUs (AMD EPYC)."]}